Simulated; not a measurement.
{"material": "amorphous Si₁₉Te₈₁", "nominal_atomic_percent": {"Si": 19.0, "Te": 81.0}, "how_its_cells_were_made": "A learned potential (a NEP) cooled 6 melts of about 100 atoms (starting temperature 1200 K) at 0.7 K/ps, under 0.3 GPa, and another, PET-MAD, annealed them. VASP, in r²SCAN+rVV10 without spin, then relaxed each glass's atoms and volume at 0 K. The melts were cooled under a load, which was chosen to bring six trial glasses near their measured densities. So fast a quench leaves more disorder than a real glass has, and the composition may really crystallise or unmix.", "cell": "Number 2 of 6. One cell's values scatter about the glass's.", "atoms_in_the_cell": {"Si": 19, "Te": 81}, "structure": {"method": "A learned potential's quench, last relaxed in r²SCAN+rVV10 by our DFT code.", "cubic_cell_side_angstrom": 15.326, "positions_angstrom": {"Si": [[10.61, 12.12, 6.92], [0.5, 7.7, 4.19], [2.05, 13.63, 13.76], [10.52, 4.38, 8.74], [7.93, 11.44, 13.62], [2.47, 8.91, 6.37], [12.92, 5.99, 11.23], [8.98, 5.91, 6.21], [14.19, 2.93, 12.68], [4.46, 6.32, 14.9], [0.65, 0.86, 4.09], [5.1, 15.07, 10.56], [4.32, 0.61, 4.01], [5.5, 14.25, 12.72], [10.69, 9.55, 2.13], [5.12, 3.72, 10.42], [10.65, 12.97, 3.82], [14.09, 8.83, 3.08], [0.7, 10.63, 0.5]], "Te": [[8.21, 3.98, 7.73], [8.55, 13.42, 15.09], [5.91, 14.19, 3.1], [5.25, 10.93, 5.98], [13.83, 14.93, 10.54], [11.06, 13.2, 12.98], [11.49, 8.46, 15.28], [2.55, 5.84, 8.87], [8.16, 9.35, 2.26], [1.47, 8.17, 0.4], [14.92, 11.18, 2.7], [14.9, 11.6, 8.32], [14.49, 11.24, 13.94], [3.28, 15.19, 6.2], [9.86, 13.78, 8.67], [11.75, 2.19, 12.64], [10.41, 4.85, 0.44], [8.7, 5.22, 3.81], [7.75, 15.25, 13.12], [3.75, 3.42, 12.52], [14.94, 14.23, 14.19], [4.31, 7.41, 7.39], [0.73, 5.35, 3.33], [0.72, 2.41, 6.11], [3.85, 0.0, 14.32], [7.61, 14.71, 7.41], [2.79, 8.73, 3.88], [13.79, 0.62, 2.89], [1.19, 13.86, 4.97], [11.84, 8.79, 4.26], [11.74, 0.29, 14.6], [11.4, 5.95, 6.97], [1.93, 9.97, 12.32], [8.28, 9.21, 14.78], [0.1, 8.03, 6.66], [3.59, 3.34, 8.41], [9.03, 2.53, 0.54], [10.44, 5.41, 11.09], [6.91, 5.73, 14.43], [13.81, 7.34, 1.08], [6.11, 2.3, 4.49], [5.86, 7.93, 11.69], [2.72, 11.27, 7.26], [2.26, 12.92, 11.29], [11.33, 10.01, 8.11], [3.84, 9.24, 10.31], [0.43, 1.82, 14.27], [14.12, 5.37, 13.33], [8.88, 11.74, 5.1], [6.22, 6.46, 3.68], [0.42, 8.57, 10.43], [6.23, 3.29, 0.21], [4.29, 8.77, 0.05], [12.56, 12.91, 5.47], [2.8, 5.93, 13.0], [14.21, 5.1, 9.23], [0.07, 2.87, 10.44], [4.53, 11.82, 3.47], [9.98, 15.28, 3.02], [11.24, 11.96, 1.58], [11.85, 4.4, 2.81], [6.58, 5.79, 10.0], [12.19, 1.73, 6.38], [14.21, 4.25, 5.12], [2.66, 0.29, 10.3], [13.73, 2.86, 1.29], [5.79, 13.28, 8.93], [7.78, 8.12, 6.29], [5.55, 11.73, 12.86], [8.75, 9.22, 8.67], [4.99, 4.73, 5.51], [6.71, 1.73, 10.4], [2.48, 1.36, 2.42], [2.77, 12.04, 0.29], [11.51, 2.05, 9.0], [3.82, 4.58, 1.25], [9.59, 1.39, 5.35], [15.13, 14.29, 8.14], [12.73, 12.45, 10.74], [9.47, 10.88, 11.76], [13.05, 8.51, 11.2]]}}, "density": {"method": "The volume that VASP's r²SCAN+rVV10 gave after the learned potential's quench.", "known_error": "It was about 4% under the measured density in 32 chalcogenide glasses and films.", "g_per_cm3": 5.01}, "thermal_conductivity": {"method": "Calculated by the harmonic theory of Allen and Feldman, in r²SCAN+rVV10 without spin, by our plane-wave PAW DFT code. That relaxed the cell's atoms again at its volume, to 0.003 eV/Å, and found its force constants by perturbation theory, at 300 eV and Γ. They were interpolated to 4×4×4 wavevectors. The long-ranged forces of the Born charges are left out in this cell, where the filled and empty levels at that k-point, which may be a defect's, lie within 0.5 eV, and the levels there are smeared by 0.05 eV. A mode's diffusivity sums its couplings to the others by the heat flux, and we gave that sum's delta function a Gaussian's standard deviation of 0.28 meV, which is four spacings of the lower half of the modes. The modes have Bose–Einstein statistics, and the structure is frozen at every temperature. Anharmonicity, the long free paths of sound waves, any electrons' heat and a film's interfaces are left out.", "known_error": "It usually reads low, and it failed its check on changes. For about 35 chalcogenide glasses and films at room temperature, it gave a median of about 0.75 of the measured value, and 0.6 to 1.15 for eight in ten. Most bulk selenides read about 0.7, as did Ge₂Sb₂Te₅, the best-measured film, while one laboratory's films and two Te-rich glasses mostly read high. It followed the changes among bulk Ge–Ga–Se glasses, but among like tellurides it did worse than assuming none. Other temperatures are unchecked, and many such glasses soften or crystallise below 600 K.", "at_300_k_w_per_m_k": 0.115, "along_x_y_and_z_at_300_k_w_per_m_k": [0.118, 0.129, 0.0991], "by_temperature_w_per_m_k": {"100 K": 0.109, "150 K": 0.113, "200 K": 0.114, "250 K": 0.115, "300 K": 0.115, "400 K": 0.116, "500 K": 0.116, "600 K": 0.116}}, "run_times": ["r²SCAN+rVV10 relaxation, perturbation theory and Allen–Feldman sums in our DFT code (100 atoms): 2,811 s on 16 vCPUs (AMD EPYC)."]}